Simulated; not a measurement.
{"formula": "Rb2TlCo2F7", "space_group": "Imm2", "property": "Bader charges", "method": {"name": "r²SCAN+U (U = 2.3 eV on Co), with Bader's analysis of the density", "program": "our DFT code", "known_error": "In our tests on over 100 crystals, our DFT code's and VASP's mean charges of an element differed by 0.01 e in the median, and by about 0.3 e at most, in perchlorates, where our DFT code's match a calculation with all the electrons."}, "notes": ["A Bader charge is not an oxidation state: in a salt it's usually smaller, and in an alloy it also counts how the atoms share the space.", "Our own script averages the atoms' charges, and gives any maximum of the density on a bond between two like atoms of a non-metal or metalloid to those atoms.", "The values leave out spin–orbit coupling.", "The remaining notes are on the crystal's structure and ground state.", "In our tests on five chlorides and bromides, the gap in r²SCAN with a U was up to 1.5 eV too narrow. We have tested no fluoride, whose gap may be several eV too narrow.", "r²SCAN+U can choose the wrong magnetic order, or give one to a crystal that really has none.", "With a U, an order of the d orbitals can distort a crystal far more than it really does."], "structure": {"cell": {"a": 4.136, "b": 21.992, "c": 4.137}, "sites": [["Rb", "4d", 0, 0.1851, 0], ["Tl", "2a", 0, 0, 0.0062], ["Co", "4d", 0, 0.4059, 0.0018], ["F", "2b", 0, 0.5, 0.997], ["F", "4d", 0, 0.0945, 0.5008], ["F", "4d", 0, 0.3137, 0.004], ["F", "4d", 0, 0.4054, 0.5016]], "relaxed_in": "r²SCAN+U (U = 2.3 eV on Co)", "starting_structure": "a calculated one from the Alexandria database"}, "values": {"mean_charges_e": {"Rb": 0.9, "Tl": 0.89, "Co": 1.54, "F": -0.82}, "mean_basin_volumes_Å3": {"Rb": 24.6, "Tl": 24.2, "Co": 9.1, "F": 13.7}}, "ground_state": {"method": "r²SCAN+U", "program": "our DFT code", "energy_above_hull_meV_per_atom": 18, "magnetic_order": "antiferromagnetic"}, "notes_on_the_results": {"notes": ["The remaining notes are on the crystal's structure and ground state.", "The crystal's structure is within 0.1 Å of space group I4/mmm.", "The crystal's relaxation began in space group I4/mmm with 12 atoms in the primitive cell, and didn't keep that symmetry."]}, "run_times": {"this_property": ["Our DFT code, r²SCAN+U single point with Bader charges (24 atoms, 112 k-points, spin-polarised): 5.2 min on 16 vCPUs (Intel Xeon)."]}}